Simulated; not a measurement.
{"step": "Sc(acac)3* + H* → Sc(acac)2* + Hacac*", "abbreviations": {"Hacac": "acetylacetone (enol), C5H8O2", "acac": "acetylacetonate, C5H7O2"}, "face": "Al₃Sc(111)", "about": "Part of a network of reactions for the thermal atomic layer deposition of Al3Sc on itself. The slab was cut from the crystal at rev-vdW-DF2's lattice (a = 4.094 Å), and is 7.3 Å thick, with its lowest 50% of atoms held and Al and Sc outermost. In rev-vdW-DF2 it had the lowest surface energy of 9 endings of 5 low-index faces that aren't polar, each in its smallest cell, at chemical potentials midway between those of the film's equilibria with its two neighbouring solids. In rev-vdW-DF2's tests of this slab with Cl, CO and an adatom, a finer k-mesh than the energies' moved an energy of adsorption by up to 0.03 eV (2.3%), a wider cell (where the site was the same) by 0.04 eV (2.8%), and more held layers by 0.11 eV (7.6%), where the percentages are of those energies' mean size.", "method": "Plane-wave PAW DFT in our DFT code. rev-vdW-DF2 made the structures and vibrations, from starts that learned potentials proposed, and r²SCAN+rVV10, optB88-vdW and RPBE are single points on those structures. optB88-vdW is close kin to rev-vdW-DF2, so their agreement shows little, and RPBE has no dispersion, so it binds large fragments too weakly. A star marks what is adsorbed. Each fragment is alone in its cell on a clean face, where a film that grows is crowded and rough. Energies are electronic, with no zero-point energy unless they say so. The slab is Al84Sc28, with its lowest 56 atoms held, in a cell of 2.03 nm² by 27.5 Å, with a dipole correction. Its k-mesh is 2×2 shifted for structures and 2×2 shifted for energies, which are extrapolated from a Gaussian smearing of 0.2 eV. Each energy had a search for lower electronic states. rev-vdW-DF2's also tested for a magnet, and the other methods have spin only where it found one. Wavenumbers are with the slab held still, so by the reduced mass the stretch of a bond to one of its atoms is too low, by up to about half where that atom is much the lighter. Reactants and products are each at their lowest found, and apart, from runs that aren't among those timed here. For a metal complex that any cycle doses, a whole silane, H2, O2, O3 and N2O, that is only among the forms in which it lands from the gas. Atoms count as bonded within 1.22 times the sum of their covalent radii plus 0.1 Å, and hollows of different stacking aren't told apart.", "search": "The learned potential PET-MAD began 64 scans, and refined the lowest, which it also tried at 24 other places. Another learned potential climbed from 32 copies of the lowest tops. DFT tried 2 of the lowest paths, and a lower one may exist. Moves between sites and conformers are taken to be faster than the step. One calculator jumped between all these structures, which is the likely cause of any warning on its trajectory's energy.", "known_errors": ["Against 15 barriers of small molecules on Ru, Rh, Ir and NiAl, derived from measurements (three are those of functionals that match molecular beams, one of them RPBE), the mean absolute error was 0.41 eV (46% of the mean size) in rev-vdW-DF2, 0.50 (55%) in r²SCAN+rVV10, 0.35 (39%) in optB88-vdW and 0.16 (18%) in RPBE. On average rev-vdW-DF2 put the 7 from the gas 0.56 eV (77%) too low, the 5 splittings on the surface 0.29 eV (31%) too low and the 3 recombinations 0.28 eV (22%) too high. In rev-vdW-DF2, 29 differences between them of over 0.2 eV (0.87 on average) were 58% off, and 86% had the right sign. So rev-vdW-DF2 missed our pass mark (0.2 eV and 25%, with differences under 50% off and 85% right in sign). RPBE met it. Trends between faces are barely tested. No measured case had a halogen, a precursor or a large ligand, or was on Mo or a silicide.", "In all 26 whole reactions that were checked against tabulated enthalpies (of metal halides, carbonyls and RuO₄), all four methods put the way from the gaseous precursor to the film too far uphill, by a mean 1.6 to 1.9 eV a molecule (47% to 57% of the mean size). Their spread doesn't show this error, and how it's shared among the steps is unknown.", "A random 162 steps were searched again on PET-MAD alone, about three times as hard and from another seed. In rev-vdW-DF2 its top was over 0.1 eV lower (about 14% of a typical barrier) in 24, and that much higher in 11. Only 10 of the lower ones were converged saddles that lead to the products, and those were at most 0.5 eV lower.", "As a test of the program alone, VASP made r²SCAN+rVV10 single points on the same structures for 1099 steps of smaller fragments without spin. Its barriers differed from our DFT code's by a mean 0.004 eV (0.6% of their mean size), and by at most 0.03."], "outcome": "The top is a saddle that was converged on DFT's forces, with a negative curvature along its mode. DFT relaxations from its two sides gave the structures before and after it. Those could stop at 0.05 eV/Å, so either may be a shelf and no true minimum. It's the highest point of a path of several stages, not all of which DFT followed.", "top_above_the_reactants_eV": {"rev-vdW-DF2": 2.01, "r²SCAN+rVV10": 2.11, "optB88-vdW": 2.09, "RPBE": 1.81, "range": "0.30 eV, 15% of their mean size (0.10 eV without RPBE)"}, "reaction_energy_eV": {"rev-vdW-DF2": 1.2, "r²SCAN+rVV10": 1.33, "optB88-vdW": 1.29, "RPBE": 1.36, "range": "0.16 eV, 12% of their mean size (0.13 eV without RPBE)", "signs": "agree"}, "rates": {"about": "By transition-state theory, at kT/h over the highest in free energy of the top and the two sides, with no tunnelling, diffusion or count of equivalent paths. Where two fragments meet, a constant is per site, and is to be multiplied by both coverages. The adsorbate's atoms vibrate harmonically on a rigid slab, with imaginary modes and those under 50 cm⁻¹ raised to that, which understates the entropy of what is loosely bound.", "°C": [200, 300, 400], "forward": {"rev-vdW-DF2_zero_point_change_to_the_top_eV": -0.07, "rev-vdW-DF2_prefactor_over_the_top_at_300_°C_per_s": "1.9e+13", "log10_rate_constant_per_s": {"rev-vdW-DF2": [-7.5, -3.8, -1.2], "r²SCAN+rVV10": [-8.5, -4.7, -2.0], "optB88-vdW": [-8.3, -4.5, -1.8], "RPBE": [-5.4, -2.0, 0.3], "range": [3.1, 2.7, 2.3], "range_without_RPBE": [1.0, 0.9, 0.8]}}, "backward": {"rev-vdW-DF2_zero_point_change_to_the_top_eV": -0.14, "rev-vdW-DF2_prefactor_over_the_top_at_300_°C_per_s": "2.6e+13", "log10_rate_constant_per_s": {"rev-vdW-DF2": [6.3, 7.6, 8.5], "r²SCAN+rVV10": [6.6, 7.8, 8.7], "optB88-vdW": [6.3, 7.6, 8.5], "RPBE": [10.1, 10.7, 11.1], "range": [3.8, 3.1, 2.6], "range_without_RPBE": [0.3, 0.2, 0.2]}}}, "in_rev-vdW-DF2": {"apart": {"Sc(acac)3*": "Sc to 3 Al; C to 1 Sc (×2); O to 1 Al (×2); C to 1 Al and 1 Sc; C to 1 Al; O to 1 Al and 1 Sc; O to 1 Sc", "H*": "H to 2 Al and 1 Sc", "Sc(acac)2*": "Sc to 3 Al and 2 Sc; C to 1 Sc (×2); C to 1 Al and 1 Sc (×2); O to 1 Al and 1 Sc (×2)", "Hacac*": "O to 1 Al and 1 Sc; C to 1 Al; O to 1 Sc"}, "along_the_path": {"before": {"eV_against_the_top_on_the_structures_mesh": -1.38, "parting_Sc1–O15_Å": 2.1, "forming_O15–H44_Å": 2.4, "bonded": "Sc to 3 Al; C to 1 Al and 1 Sc (×2); O to 1 Al and 1 Sc; C to 1 Sc (×3); O to 1 Sc (×2); O to 1 Al; H to 2 Al and 1 Sc"}, "top": {"eV_against_the_top_on_the_structures_mesh": 0.0, "parting_Sc1–O15_Å": 2.33, "forming_O15–H44_Å": 1.24, "bonded": "Sc to 3 Al; C to 1 Al and 1 Sc (×2); O to 1 Al and 1 Sc; C to 1 Sc (×3); O to 1 Sc (×2); O to 1 Al; H to 1 Al and 1 Sc"}, "after": {"eV_against_the_top_on_the_structures_mesh": -0.44, "parting_Sc1–O15_Å": 3.01, "forming_O15–H44_Å": 1.0, "bonded": "Sc to 2 Al and 1 Sc; C to 1 Al and 1 Sc (×2); O to 1 Al and 1 Sc; C to 1 Sc (×3); O to 1 Sc (×2); O to 1 Al"}}, "at_the_top": {"bonds_to_the_slab_Å": {"Sc1–Al(s)": [3.0, 3.07, 3.37], "C6–Al(s)": [2.18], "C6–Sc(s)": [2.6], "O7–Al(s)": [1.83], "O7–Sc(s)": [2.17], "C8–Sc(s)": [2.7], "C10–Sc(s)": [2.74], "O15–Sc(s)": [2.34], "O21–Sc(s)": [2.32], "C36–Sc(s)": [2.39], "C38–Al(s)": [2.3], "C38–Sc(s)": [2.62], "O43–Al(s)": [1.86], "H44–Al(s)": [1.99], "H44–Sc(s)": [2.22]}, "own_bonds_Å": {"C2–C6": 1.53, "C6–O7": 1.45, "C6–C8": 1.49, "C8–C10": 1.36, "C10–C11": 1.49, "Sc1–O15": 2.33, "C10–O15": 1.38, "C16–C20": 1.49, "Sc1–O21": 2.32, "C20–O21": 1.31, "C20–C22": 1.4, "C22–C24": 1.4, "C24–C25": 1.5, "Sc1–O29": 2.04, "C24–O29": 1.28, "C30–C34": 1.5, "Sc1–O35": 2.01, "C34–O35": 1.31, "C34–C36": 1.39, "C36–C38": 1.49, "C38–C39": 1.53, "Sc1–O43": 2.11, "C38–O43": 1.46, "O15–H44": 1.24}, "bader_charge_e": -3.15, "bader_charges_e": {"Sc1": 1.93, "C2": 0.02, "C6": -0.08, "O7": -1.33, "C8": -0.12, "C10": 0.45, "C11": 0.03, "O15": -1.14, "C16": -0.01, "C20": 0.69, "O21": -1.23, "C22": -0.05, "C24": 0.76, "C25": 0.02, "O29": -1.18, "C30": 0.02, "C34": 0.69, "O35": -1.19, "C36": -0.24, "C38": -0.09, "C39": 0.02, "O43": -1.32}, "work_function_eV": {"clean": 4.43, "with_it": 3.44}, "d_band_centre_of_the_bonded_atoms_when_clean_eV": 1.96, "largest_move_of_a_slab_atom_Å": 0.32, "wavenumbers_cm-1": "1156i 19 43 51 67 75 81 91 100 102 106 115 123 134 144 147 153 157 172 175 178 190 192 197 215 223 229 236 244 252 254 264 278 298 311 332 371 393 400 418 425 427 442 459 479 502 511 525 529 560 594 632 643 671 673 717 775 785 802 807 849 871 903 920 928 935 945 976 989 993 996 996 1001 1006 1009 1010 1013 1021 1036 1038 1130 1140 1165 1178 1181 1262 1291 1333 1334 1335 1343 1344 1351 1356 1366 1401 1406 1408 1408 1411 1414 1417 1419 1421 1422 1424 1426 1493 1509 1527 1574 2872 2886 2891 2906 2932 2942 2947 2953 2967 2974 2988 2998 3000 3001 3003 3033 3034 3035 3053 3058 3113", "structure_Å": "Sc1 0.00 0.00 2.40; C2 1.89 5.34 2.88; H3 2.78 5.84 3.30; H4 1.25 6.12 2.43; H5 1.33 4.86 3.71; C6 2.29 4.28 1.86; O7 1.12 3.61 1.33; C8 3.17 3.28 2.54; H9 4.07 3.72 2.99; C10 2.97 1.96 2.78; C11 3.87 1.10 3.60; H12 4.68 1.68 4.06; H13 3.28 0.59 4.38; H14 4.33 0.31 2.97; O15 1.94 1.27 2.15; C16 -4.49 0.44 3.28; H17 -4.98 0.47 4.25; H18 -4.70 -0.52 2.78; H19 -4.93 1.23 2.63; C20 -3.01 0.65 3.39; O21 -2.28 0.39 2.34; C22 -2.51 1.16 4.59; H23 -3.24 1.40 5.36; C24 -1.16 1.46 4.86; C25 -0.77 2.20 6.11; H26 -1.63 2.43 6.75; H27 -0.04 1.60 6.67; H28 -0.27 3.13 5.82; O29 -0.20 1.13 4.08; C30 2.97 -2.90 3.62; H31 3.24 -3.94 3.38; H32 2.95 -2.76 4.71; H33 3.75 -2.23 3.22; C34 1.64 -2.51 3.04; O35 1.26 -1.29 3.30; C36 0.88 -3.43 2.33; H37 1.21 -4.48 2.38; C38 -0.51 -3.22 1.84; C39 -1.53 -3.74 2.86; H40 -1.38 -4.82 3.04; H41 -1.38 -3.21 3.82; H42 -2.57 -3.58 2.53; O43 -0.79 -1.80 1.62; H44 2.43 0.48 1.34; Al(s) 1.99 -0.62 -0.25; Al(s) -0.78 -1.43 -0.21; Al(s) -0.30 1.27 -0.31; Sc(s) 2.40 2.34 0.13; Al(s) 3.12 5.28 0.11; Al(s) 0.12 4.33 -0.02; Sc(s) -2.98 0.43 0.12; Sc(s) 1.33 -3.44 -0.01; Al(s) -1.34 -4.35 0.02"}}, "notes": ["Whatever has over nine atoms other than H is in a wider cell than the rest. Each energy is taken against its own cell's clean slab."], "run_times": ["a search for a fragment's poses with the learned potential PET-MAD (155 atoms): 2,924 s on 16 vCPUs (AMD EPYC).", "a search for a step's saddles with the learned potential PET-MAD (156 atoms): 8,666 s on 16 vCPUs (AMD EPYC).", "rev-vdW-DF2 search for a saddle and its ends in our DFT code, with the learned potential PET-MAD choosing the steps (156 atoms): 1,737 s on 16 vCPUs (Intel Xeon).", "rev-vdW-DF2 relaxation of a slab in our DFT code (112 atoms): 53 s on 16 vCPUs (AMD EPYC).", "rev-vdW-DF2 single point on a slab in our DFT code, with a search for lower electronic states, 3 runs (112 to 156 atoms): 47 to 405 s each on 16 vCPUs (AMD EPYC, Intel Xeon).", "r²SCAN+rVV10 single point on a slab in our DFT code, with a search for lower electronic states, 2 runs (112 to 156 atoms): 153 to 212 s each on 16 vCPUs (AMD EPYC, Intel Xeon).", "optB88-vdW single point on a slab in our DFT code, with a search for lower electronic states, 2 runs (112 to 156 atoms): 37 to 146 s each on 16 vCPUs (AMD EPYC, Intel Xeon).", "RPBE single point on a slab in our DFT code, with a search for lower electronic states, 2 runs (112 to 156 atoms): 36 to 37 s each on 16 vCPUs (AMD EPYC).", "searches for saddles and their ends with a learned potential, and not DFT (156 atoms): 29 s on one shared H100.", "rev-vdW-DF2 force constants of an adsorbate by finite differences in our DFT code, 8 runs (156 atoms): 759 to 1,817 s each on 16 vCPUs (AMD EPYC, Intel Xeon)."]}